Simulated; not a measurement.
{"formula": "Sr4CaO5", "space_group": "I4/m", "property": "effective masses", "method": {"name": "r²SCAN without spin–orbit coupling or phonons, as the bare bands' conductivity masses, averaged over each edge's carriers at 300 K", "program": "The DFT code and BoltzTraP2 26.3.1", "known_error": "In our tests against HSE06 with spin–orbit coupling, r²SCAN's mean masses were 8% off for the electrons of 12 semiconductors and 13% off for the holes of nine, which were mostly too light."}, "notes": ["A carrier's mass is the harmonic mean over directions.", "The distance to the next band is the least at one k-point, among the states within 0.1 eV of the edge.", "Coordinates of k are in the reciprocal axes of the conventional cell.", "The remaining notes are on the crystal's structure and ground state.", "The gap in r²SCAN is typically 20 to 30% too narrow, by our tests."], "values": {"electron_mass_mₑ": 0.54, "electron_masses_by_direction_mₑ": {"in the ab plane": 0.55, "along c": 0.52}, "electron_density_of_states_mass_mₑ": 1.2, "effective_density_of_conduction_states_at_300_K_per_cm3": 3.2e+19, "conduction_bottom_at": "zone-boundary point k = (0.5, 0.5, 0)", "distance_to_the_next_conduction_band_eV": 0.78, "hole_mass_mₑ": 1.5, "hole_masses_by_direction_mₑ": {"in the ab plane": 1.5, "along c": 1.6}, "hole_density_of_states_mass_mₑ": 4.5, "effective_density_of_valence_states_at_300_K_per_cm3": 2.4e+20, "valence_top_at": "Γ", "distance_to_the_next_valence_band_eV": 0.0}, "structure": {"cell": {"a": 8.044, "c": 5.1}, "sites": [["Sr", "8h", 0.2021, 0.3995, 0], ["Ca", "2a", 0, 0, 0], ["O", "2b", 0, 0, 0.5], ["O", "8h", 0.0952, 0.7103, 0]], "relaxed_in": "r²SCAN", "starting_structure": "a calculated one from the Alexandria database"}, "ground_state": {"method": "r²SCAN", "program": "dft", "energy_above_hull_meV_per_atom": 20, "magnetic_order": "none"}, "notes_on_the_results": {"notes": ["Two bands meet at the valence top."]}, "run_times": {"this_property": ["r²SCAN single point with band energies (10 atoms, 48 k-points, bands at 50 k-points): 5 s on 4 vCPUs (AMD EPYC).", "r²SCAN single point with band energies, 5 runs (10 atoms, 48 k-points): from 5 s (bands at 258 k-points) to 15 s (bands at 320 k-points) on 16 vCPUs, summing to 55 s.", "BoltzTraP2, band interpolation and Boltzmann transport (10 atoms, 9 bands, 819 irreducible k-points): 29 s on 4 vCPUs (AMD EPYC).", "Together these used 17 vCPU-minutes."]}}